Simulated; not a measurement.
{"formula": "YAl3N4", "space_group": "Cm", "property": "a dopant's or impurity's charge states, levels and formation energy", "of": {"defect": "La on Al's site", "site": ["Al", "2a", 0.2359, 0, 0.8852]}, "series": ["Guests on Al's site in YAl3N4 (Cm)", "La on Al's site in different crystals"], "results": {"r²SCAN": {"method": {"name": "r²SCAN supercell at one k-point, searched from several starting structures in PBEsol, corrected for its size, and set against HSE06's band edges, with the energies of the states that are stable or nearly so from a larger supercell of 144 atoms", "program": "VASP 6.6.1 for the supercells and the alignment of the band edges, and our DFT code for the host's permittivities, gap in HSE06 and competing phases, with our own scripts for the search, the relaxations and the size correction", "known_error": "As it's run here, against 16 measured levels of s and p elements on a site (12 in Si or Ge), this method was 0.09 eV off on average, or 7% of the gap (34% at worst), where guessing mid-gap is 31% off. That passed our mark. It gave no value for 2 more. The tests of the method as it's run here weren't blind: the calculation, and our rules for which values count, were refined after results on those cases had been seen, though nothing was fitted to them. Formation energies were checked only for 8 interstitial 3d metals in Si, and were 0.43 eV (16%) from measured ones on average, and mostly too low.", "formation_energies": "They are VASP's, all raised by 0.04 eV, which is our DFT code's difference from it on single points at a charge of 0, each with its own elements. That is because VASP's PAW files here are lighter."}, "values": {"host_band_gap_in_HSE06_eV": 3.71, "stable_charges": [0], "transition_levels": [], "formation_energy_with_fermi_level_at_valence_band_top_eV": {"0": 0.4, "-1": 4.43, "-2": 8.69, "-3": 11.85, "-4": 16.12}, "formation_energy_with_fermi_level_in_mid_gap_eV": 0.4, "growth_for_these_energies": {"favours_the_defect": "most", "chemical_potentials_from_elements_at_0_K_eV": {"La": -2.05, "Al": -2.23}, "in_equilibrium_with": ["the phases into which the crystal would decompose, in its place", "solid La₂AlN₃ (structure by analogy)", "solid AlN from the Materials Project"]}}, "bader_charges": {"method": "Bader's partition of r²SCAN's density in our DFT code, on VASP's structures and spins, in units of e. They are usually much smaller than formal charges.", "by_the_cell's_charge": {"0": {"guest": 1.82, "atom_that_it_replaces": 2.47, "nearest_neighbours": [{"element": "N", "count": 4, "mean_charge": -2.23, "in_the_perfect_crystal": -2.39}]}}}, "second_code": {"method": "Our DFT code repeated the stable states in r²SCAN as single points on VASP's structures and spins, with its own PAW files and its own energies of the elements. It then searched each for a lower electronic state, with the spin free and the atoms held. The structures, the band edges, any change in a larger supercell and any hydrogen-like estimate are taken from the first calculation, so those aren't checked. For a localised carrier only the closed shell at its structure was repeated, since its energy is taken from that.", "formation_energy_from_the_elements_in_mid_gap": {"VASP_eV": 0.54, "dft_eV": 0.57, "difference_as_percent": 7.1}, "search_by_charge": {"0": "It found no state more than 0.05 eV lower."}}}, "HSE06": {"method": {"name": "HSE06 supercell at one k-point, with the atoms relaxed from where r²SCAN left them after a search in PBEsol, and corrected for its size, with r²SCAN's changes of energy in a larger supercell of 144 atoms", "program": "Our DFT code, after the semilocal runs in VASP 6.6.1, with our own scripts for the search, the relaxations and the size correction", "known_error": "As it's run here, against 18 measured levels of s and p elements on a site (13 in Si or Ge), this method was 0.08 eV off on average, or 9% of the gap (36% at worst), and mostly too high, where guessing mid-gap is 32% off. That passed our mark. The tests of the method as it's run here weren't blind: the calculation, and our rules for which values count, were refined after results on those cases had been seen, though nothing was fitted to them."}, "values": {"host_band_gap_eV": 3.73, "stable_charges": null, "transition_levels": [{"charges": "+1/0", "above_valence_band_eV": null, "below_conduction_band_eV": null}]}}, "DD-RSH-CAM": {"method": {"name": "DD-RSH-CAM supercell at one k-point, with the atoms relaxed from where r²SCAN left them after a search in PBEsol, and corrected for its size, with r²SCAN's changes of energy in a larger supercell of 144 atoms", "program": "Our DFT code, after the semilocal runs in VASP 6.6.1, with our own scripts for the search, the relaxations and the size correction", "known_error": "As it's run here, against 16 measured levels of s and p elements on a site (13 in Si or Ge), this method was 0.10 eV off on average, or 10% of the gap (42% at worst), and mostly too high, where guessing mid-gap is 31% off. That passed our mark. It gave no value for 2 more. The tests of the method as it's run here weren't blind: the calculation, and our rules for which values count, were refined after results on those cases had been seen, though nothing was fitted to them."}, "values": {"host_band_gap_eV": 4.26, "stable_charges": null, "transition_levels": [{"charges": "+1/0", "above_valence_band_eV": null, "below_conduction_band_eV": null}, {"charges": "0/-3", "above_valence_band_eV": 4.11, "below_conduction_band_eV": 0.15}]}}}, "formation_energy_from_the_elements_in_mid_gap": {"about": "The guest comes from its element at 0 K, and any atom that it replaces returns to its own, so no compound limits their chemical potentials. The Fermi level is in the middle of HSE06's gap, and each method has its own lowest charge there. The elements have r²SCAN's structures and magnetic orders in each method, but for weak moments and moves worth under 0.05 eV, and any change that r²SCAN found in a larger supercell is added in each. Unless it's noted otherwise, the r²SCAN and rev-vdW-DF2 values are VASP's, shifted by our DFT code's difference from it on single points in r²SCAN. The HSE06 value comes from the same code and supercells as its levels, with no dispersion forces. The rev-vdW-DF2 value comes from single points in VASP on r²SCAN's structures and spins, at each charge within 0.5 eV of the lowest in r²SCAN. HSE06's and rev-vdW-DF2's formation energies haven't been checked against measurements. HSE06's value rests on elemental La, and a hybrid is poorly suited to a metal with partly filled d bands.", "r²SCAN": {"program": "VASP, shifted towards our DFT code", "charge": 0, "energy_eV": 0.57}, "HSE06": {"program": "our DFT code", "charge": 0, "energy_eV": 0.52, "by_charge_with_fermi_level_at_valence_band_top_eV": {"0": 0.52}}, "rev-vdW-DF2": {"program": "VASP, shifted towards our DFT code", "charge": 0, "energy_eV": 0.76}, "agreement": {"on_the_sign": "they agree", "spread_eV": 0.24, "spread_as_percent_of_the_mean_size": 39}}, "explaining_quantities": {"about": "These are for the first supercell, and the charges that came out stable, except those whose energy is only an estimate. Each functional relaxes from the last one's structure, and stops once it's predicted to gain under 8 meV more (16 in r²SCAN, after its first step), so distances may be a few hundredths of an Å off its own minimum, or still the last one's. One k-point can split bonds that should be equal, by as much as 6% for a soft centre in a narrow gap, and so a splitting of that size doesn't show a real distortion. A guest's move off its site may be false too. Orbitals are Kohn–Sham ones at the supercell's one k-point, which misses the band edges, and count from that functional's own valence-band top with no correction for the cell's charge, so they aren't transition levels. The nearest atoms needn't all be bonded.", "host_band_edges_on_r²SCAN's_structure_with_the_mean_potentials_aligned": {"r²SCAN": {"valence_band_top_eV": 0.0, "conduction_band_bottom_eV": 2.99}, "HSE06": {"valence_band_top_eV": -0.67, "conduction_band_bottom_eV": 3.04}}, "host_static_permittivity_in_r²SCAN_principal_values": [9.7, 9.8, 11.6], "r²SCAN": {"moments_and_shares": "within VASP's atomic spheres", "nearest_atoms_of_the_replaced_atom_Å": {"N": [1.91, 1.93, 1.93, 2.06]}, "by_charge": {"+1": {"is_settled": false, "nearest_atoms_Å": {"N": [2.3, 2.38, 2.4, 2.42]}, "guest_off_its_site_Å": 0.09, "largest_move_of_a_host_atom_Å": 0.55, "percent_of_the_trapped_carrier_on_the_guest": 2}, "0": {"nearest_atoms_Å": {"N": [2.33, 2.34, 2.44, 2.45]}, "guest_off_its_site_Å": 0.05, "largest_move_of_a_host_atom_Å": 0.53, "the_cell's_moment_μB": 0, "highest_filled_orbital": {"eV": 0.06, "percent_on_the_guest": 0}, "lowest_empty_orbital": {"eV": 3.53}}}}, "HSE06": {"moments_and_shares": "Hirshfeld's and Voronoi's, in our DFT code", "nearest_atoms_of_the_replaced_atom_Å": {"N": [1.91, 1.93, 1.93, 2.07]}, "by_charge": {"+1": {"is_settled": false, "nearest_atoms_Å": {"N": [2.3, 2.3, 2.48, 2.49]}, "guest_off_its_site_Å": 0.33, "largest_move_of_a_host_atom_Å": 0.86, "the_cell's_moment_μB": 1, "moment_on_the_guest_μB": 0.03, "highest_filled_orbital": {"eV": 0.04, "percent_on_the_guest": 0}, "lowest_empty_orbital": {"eV": 1.78, "percent_on_the_guest": 5}}, "0": {"is_settled": false, "nearest_atoms_Å": {"N": [2.31, 2.31, 2.42, 2.43]}, "guest_off_its_site_Å": 0.04, "largest_move_of_a_host_atom_Å": 0.51, "the_cell's_moment_μB": 0, "highest_filled_orbital": {"eV": 0.07, "percent_on_the_guest": 0}, "lowest_empty_orbital": {"eV": 4.41, "percent_on_the_guest": 11}}}}, "DD-RSH-CAM": {"moments_and_shares": "Hirshfeld's and Voronoi's, in our DFT code", "nearest_atoms_of_the_replaced_atom_Å": {"N": [1.91, 1.93, 1.93, 2.07]}, "by_charge": {"+2": {"is_settled": false, "nearest_atoms_Å": {"N": [2.29, 2.33, 2.49, 2.5]}, "guest_off_its_site_Å": 0.33, "the_cell's_moment_μB": 0, "highest_filled_orbital": {"eV": -0.03, "percent_on_the_guest": 1}, "lowest_empty_orbital": {"eV": 2.09, "percent_on_the_guest": 0}}, "+1": {"is_settled": false, "nearest_atoms_Å": {"N": [2.3, 2.3, 2.47, 2.49]}, "guest_off_its_site_Å": 0.33, "largest_move_of_a_host_atom_Å": 0.88, "the_cell's_moment_μB": 1, "moment_on_the_guest_μB": 0.02, "highest_filled_orbital": {"eV": 0.03, "percent_on_the_guest": 0}, "lowest_empty_orbital": {"eV": 2.81, "percent_on_the_guest": 6}}, "0": {"is_settled": false, "nearest_atoms_Å": {"N": [2.32, 2.32, 2.42, 2.44]}, "guest_off_its_site_Å": 0.04, "largest_move_of_a_host_atom_Å": 0.51, "the_cell's_moment_μB": 0, "highest_filled_orbital": {"eV": 0.05, "percent_on_the_guest": 0}, "lowest_empty_orbital": {"eV": 5.05, "percent_on_the_guest": 8}}, "-3": {"is_settled": false, "nearest_atoms_Å": {"N": [2.32, 2.39, 2.42, 2.58]}, "guest_off_its_site_Å": 0.18, "largest_move_of_a_host_atom_Å": 1.19, "the_cell's_moment_μB": 1, "moment_on_the_guest_μB": 0.1, "highest_filled_orbital": {"eV": 2.64, "percent_on_the_guest": 8}, "lowest_empty_orbital": {"eV": 4.43, "percent_on_the_guest": 9}}}}}, "structure": {"host": {"relaxed_in": "r²SCAN", "relaxed_by": "our DFT code", "cell": {"a": 11.845, "b": 3.271, "c": 5.736, "beta": 118.34}, "sites": [["Y", "2a", 0, 0, 0], ["Al", "2a", 0.2359, 0, 0.8852], ["Al", "2a", 0.4979, 0, 0.4855], ["Al", "2a", 0.7508, 0, 0.414], ["N", "2a", 0.053, 0, 0.6809], ["N", "2a", 0.3036, 0, 0.2896], ["N", "2a", 0.5731, 0, 0.2669], ["N", "2a", 0.7878, 0, 0.784]], "starting_structure": "an ordered model of a disordered alloy, made by putting other elements into a structure from the Materials Project or the Crystallography Open Database and relaxing it with the learned potential PET-OMat"}, "defect_in_r²SCAN": {"supercell_vectors_Å": [[0.0, -9.812, 0.0], [9.133, 0.0, 5.029], [-8.634, -4.906, 5.067]], "the_16_nearest_atoms_from_the_guest_by_charge_Å": {"+1, not settled": [["N", 1.22, -1.86, -0.57], ["N", 1.14, 1.98, -0.65], ["N", -2.05, 0.04, -1.25], ["N", -0.23, 0.06, 2.41], ["Al", -1.85, -1.62, -2.13], ["Al", 0.1, -3.27, -0.06], ["Al", -1.89, 1.73, -2.07], ["N", -0.15, 1.68, -2.87], ["Al", 1.6, -1.66, -2.41], ["Y", -3.29, 0.05, 0.59], ["Al", -1.19, -1.56, 2.78], ["Al", 0.05, 3.41, -0.05], ["N", -0.2, -1.55, -3.04], ["Al", -1.2, 1.68, 2.75], ["Al", 1.72, 1.76, -2.44], ["Y", 2.97, 1.73, 0.6]], "0": [["N", 1.17, 1.93, -0.61], ["N", 1.17, -1.93, -0.6], ["N", -2.07, 0.01, -1.3], ["N", -0.28, 0.01, 2.43], ["Al", -1.87, -1.66, -2.15], ["Al", -1.87, 1.67, -2.16], ["Al", 0.05, -3.32, -0.09], ["Al", 0.04, 3.33, -0.09], ["Y", -3.29, 0.0, 0.53], ["Al", 1.54, -1.71, -2.44], ["Al", 1.54, 1.72, -2.44], ["Al", -1.25, -1.62, 2.73], ["Al", -1.25, 1.63, 2.73], ["N", 2.91, 0.01, 1.88], ["Al", 1.54, 0.01, 3.12], ["N", -0.24, -1.63, -3.07]]}}}, "notes": {"on all the methods": ["Charges from +2 to −4 were calculated, in a supercell of 72 atoms whose images lie 9.8 Å apart. There, at one mean-value k-point, away from Γ, VASP relaxed 162 defect structures with PBEsol, and then, with r²SCAN, the best at each charge that the defect held. A relaxation stops, often at its first step in the second functional, once it is predicted to gain under 4 meV more in the first or 8 meV in the second (16 after its first step), and that gain is counted. One that runs out of steps may have up to 50 meV left. The size correction (after Kumagai and Oba) uses a static permittivity of 9.7 to 11.6 by axis. Of the structures in PBEsol, 32 began from random distortions on the reported site, at charges of +1, 0, −1 and −3, and 13 of these came to no usable end. Where PBEsol left other forms near the best there, the lowest few were relaxed in r²SCAN too. Last, six in PBEsol began from the best structure of a nearby charge. That stage found no clearly lower state that is counted. Each of three sites of Al had its own search through the charges. The numbers here are for the site Al1, on which the defect costs least in r²SCAN, to within 0.1 eV, in mid-gap.", "The levels on the other sites are only for information, and are from r²SCAN's energies in the first supercell, counted from HSE06's valence-band top. On Al3 it costs 0.43 eV more in mid-gap, and has (+3/0) at 0.63 eV. On Al2 it costs 0.79 eV more in mid-gap, and has (+1/0) at 0.32 eV.", "An electron that might trap itself beside it wasn't sought.", "Only the nearest neighbours are listed, so longer bonds may be left out.", "An element's sites are numbered in the order in which the structure lists them.", "Every value leaves out spin–orbit coupling, which in r²SCAN hardly changes the host's gap.", "The host was relaxed with its symmetry kept. On a coarser k-mesh that both codes took, VASP's gap with the supercell's PAW files differs from our DFT code's in HSE06 by −0.021 eV (−0.6%), and in DD-RSH-CAM by −0.032 eV (−0.8%).", "DD-RSH-CAM's share of exact exchange comes from the electronic permittivity in r²SCAN, and wasn't made self-consistent. Fitted to the screening in the random-phase approximation on r²SCAN's bands, its inverse range is 1.39 Å⁻¹.", "The search can still miss a lower structure. In 91 settled defects of a random sample, twelve further random starting structures at each charge that they held lowered the least energy at some Fermi level by over 0.1 eV in 11, in r²SCAN's first supercell. The median of those falls was 0.4 eV (17% of the gap), and the largest 1.9 eV. Counting unstable charges too, 27 of 424 states fell by over 0.1 eV. This record's values include no such further random structures.", "To scale any error here, 0.1 eV is 2.7% of this crystal's gap in HSE06. The tests and other runs of ours that the methods' notes cite mostly used earlier builds of the programs."], "on r²SCAN": ["Aligned by the mean electrostatic potential, HSE06's valence-band top lies 0.67 eV below r²SCAN's, and its conduction-band bottom 0.05 eV above r²SCAN's, whose gap is 2.99 eV with the supercell's settings. Unless it is said below, a deep level stays put while those edges move, so its depth changes by that edge's shift.", "With r²SCAN, VASP also relaxed the states that are stable or nearly so in a larger supercell, of 144 atoms whose images lie 12.4 Å apart, and corrected them likewise. That changed their energies by +0.21 eV at +1, −0.07 eV at +1 with the hole trapped and −0.08 eV at 0. The results include those changes, while the structures and the relaxation that follows a capture are the first cell's. Any other charge takes the change of the nearest one that was repeated without a trapped carrier. Counting from the valence-band top, the first cell alone gave (+1/0) at 0.31 eV. Not all of that is settled. A still larger cell might move (+1/0) by up to as much again, either way.", "No negative state was found to be stable in the gap (though the crossing (0/−1) lies only 0.32 eV inside the conduction band).", "At a charge of 0, it has 4 N at 2.33 to 2.45 Å, where Al had 4 N at 1.91 to 2.06 Å. At a charge of +1 the defect has the localised hole. It is shared by two N, which close from 2.86 to 2.58 Å and hold 29% and 26% of its orbital.", "These energies put the crystal 276 meV per atom above its competing phases of other formulas, so it is taken as level with them, which narrows the chemical potentials' range or fixes them.", "The following capture's numbers are only for information, and aren't settled, since the energy of one of its two charges isn't. At a charge of +1 the defect can capture an electron from the conduction-band bottom, which frees 3.50 eV. The atoms then move, by 2.0 amu^½ Å in mass-weighted distance, and give 0.67 eV to phonons, so the emission peaks at 2.83 eV. Of that relaxation, 0.18 eV is the correction for the cell's size, mostly for the ions' polarisation beyond it. The motion and its forces are only those within the cell. By the forces that set off that motion, the phonons' mean energy is 64 meV, and so the Huang–Rhys factor is 10. That makes the band 0.49 eV wide at half its height in the cold, and 0.53 eV at 300 K. The two states' parabolas cross 3.0 eV up, which is the classical barrier to capture without light. Any error in HSE06's gap passes into these energies.", "Where La has a partly filled d or f shell, its levels are less sure, since r²SCAN misplaces such a shell.", "A hole traps itself beside it by 0.21 eV, and in the perfect crystal by perhaps 0.18 eV, so the defect hardly binds it, and the energy and levels at a charge of +1 aren't counted.", "These numbers aren't settled, and are only for information. With the Fermi level at the valence-band top, the formation energy came out at 0.19 eV at a charge of +1. A localised carrier's energy is from an orbital of the distorted cell without it, and moves with its band edge from r²SCAN to HSE06. Counted from the valence-band top, the runs put the level (+1/0) at 0.21 eV.", "N₂ is taken as no richer than at 1000 K and 1 bar, and all else is at 0 K. No growth is in equilibrium with so unstable a crystal. ", "The supercell's shape and volume were held, and the strain around this La reaches its images, so the formation energies may be too high or too low.", "In GaN, two holes that spread as far over their neighbours as this one still came out about 0.2 eV too deep, or 6% of its gap, in the larger supercell. HSE06 often makes so wide a gap too narrow, by a few tenths of an eV or, in the widest, by over 2 eV, so levels may lie further from one edge or both than is given, and one just inside the true gap may be missed. The edges' error also passes into the formation energies of charged states, and of those with a shallow or localised carrier.", "The chemical potentials rest on energies at 0 K in r²SCAN, by our DFT code, of the elements, the host and any competing phases, each relaxed within its symmetry and searched for lower magnetic states in small cells. Those phases were picked from lists of known and predicted crystals by earlier calculations and learned potentials' estimates, so one may have been missed. Unmeasured cells that seem to be only the host with a little of the guest weren't counted.", "The formation energy depends only on the difference between the two chemical potentials, and other pairs may give the same.", "The potentials depend on a compound of which our lists have no measured structure. If it isn't really so stable, the defect would usually cost less."], "on HSE06": ["Our DFT code then relaxed the perfect cell and nine of the defect's structures in HSE06, on the same lattice. The perfect cell's atoms moved by up to 0.01 Å, which gained 0.02 eV, and the defect's structures were given the same moves beforehand. The valence-band top and the gap of 3.73 eV are HSE06's by our DFT code for the crystal's own cell, whose atoms were relaxed likewise, but on a k-mesh and with its symmetry kept. That widened the gap by 0.02 eV.", "The study in r²SCAN has these doubts. A hole traps itself beside it by 0.21 eV, and in the perfect crystal by perhaps 0.18 eV, so the defect hardly binds it, and the energy and levels at a charge of +1 aren't counted. The hybrid started only from its structures, so a level beside a charge of +1 isn't settled here either.", "At each structure's end our DFT code searched for a lower electronic state, with the net spin free. The atoms were held in that search, so it can miss a state that is lower only once they have moved. At a charge of +2 the state that counts is that search's, with opposed moments and no net spin, and lies 0.45 eV below the state with no net spin from which the search began, which is part of its gain on relaxing.", "With r²SCAN, VASP also relaxed the states that are stable or nearly so in a larger supercell, of 144 atoms whose images lie 12.4 Å apart, and corrected them likewise. That changed their energies by −0.07 eV at +1 and −0.08 eV at 0. HSE06 wasn't run in that cell, and its energies at those charges are given the same changes. A still larger cell might move a level by up to as much again, either way. Any other charge takes the change of the nearest one that was repeated without a trapped carrier. Where its own hole is spread and not trapped, that state takes the change of the one without it.", "As the Fermi level rises through the gap, the defect's charge seems to go from +1 to 0. (+1/0) isn't settled, and came out 0.17 eV above the valence-band top and 3.56 eV below the conduction-band bottom. No negative state was found to be stable in the gap (though the crossing (0/−3) lies only 0.03 eV inside the conduction band).", "Counting from the valence-band top, the study from r²SCAN's energies, in HSE06's gap of 3.71 eV on r²SCAN's structure, has (+1/0) at 0.21 eV. That study's energy at a charge of +1 isn't plain r²SCAN's, whose self-interaction tends to spread a carrier. The trapped hole's energy is taken from its orbital, as calculated in the same structure without that carrier. Not all of that study's levels are settled.", "At a charge of 0, it has 4 N at 2.31 to 2.43 Å, where Al had 4 N at 1.91 to 2.07 Å. At a charge of +1, with one unpaired electron and 66% of the atoms' spin on one N, it has 4 N at 2.30 to 2.49 Å, where Al had 4 N at 1.91 to 2.07 Å, and lies 0.3 Å off the site, and one Al atom has moved 0.9 Å away from the defect's site.", "At a charge of −4 it can rearrange, but the best such structure that was found misses being stable by 0.50 eV where it comes nearest: it has 4 N at 2.35 to 2.58 Å, where Al had 4 N at 1.91 to 2.07 Å, and 2 N atoms have moved 1.2 Å away from the defect's site.", "The defect's own relaxation in HSE06 gained 0.59 eV at +2, 0.03 eV at +1, 0.03 eV at 0, 0.01 eV at −1, 0.02 eV at −2, 0.02 eV at −3 and 0.02 eV at −4.", "The following capture's numbers are only for information, and aren't settled, since its level isn't. At a charge of +1 the defect can capture an electron from the conduction-band bottom, which frees 3.56 eV. Of that relaxation, 0.20 eV is the correction for the cell's size, mostly for the ions' polarisation beyond it. The motion and its forces are only those within the cell. By the forces that set off that motion, the phonons' mean energy is 42 meV, and so the Huang–Rhys factor is 33. That makes the band 0.56 eV wide at half its height in the cold, and 0.69 eV at 300 K. The two states' parabolas cross 0.89 eV up, which is the classical barrier to capture without light. Any error in HSE06's gap passes into these energies.", "Where La has a partly filled d or f shell, its levels are less sure, since its starting structures and spins come from semilocal functionals, and a hybrid too can misplace such a shell.", "HSE06 often makes so wide a gap too narrow, by a few tenths of an eV or, in the widest, by over 2 eV, so levels may lie further from one edge or both than is given, and one just inside the true gap may be missed.", "The search can miss holes that are trapped on separate anions, and the hybrid was given a further start for them only where its notes say so, on one choice of atoms. So a state with several holes may lie lower than any here, by some tenths of an eV or more, which would move or add levels on the valence band's side."], "on DD-RSH-CAM": ["Our DFT code then relaxed the perfect cell and ten of the defect's structures in DD-RSH-CAM, on the same lattice. The perfect cell's atoms moved by up to 0.01 Å, which gained 0.03 eV, and the defect's structures were given the same moves beforehand. The valence-band top and the gap of 4.26 eV are DD-RSH-CAM's by our DFT code for the crystal's own cell, whose atoms were relaxed likewise, but on a k-mesh and with its symmetry kept. That widened the gap by 0.04 eV. DD-RSH-CAM's share of exact exchange falls from 100% at short range to 20% at long range, which is the inverse of the crystal's electronic permittivity, and is half way between at 0.3 Å.", "The study in r²SCAN has these doubts. A hole traps itself beside it by 0.21 eV, and in the perfect crystal by perhaps 0.18 eV, so the defect hardly binds it, and the energy and levels at a charge of +1 aren't counted. The hybrid started only from its structures, so a level beside a charge of +1 isn't settled here either.", "At a charge of +2 the last holes include some on the host's atoms, up to 4.8 Å from the guest. Their level of 0.15 eV is hardly deeper, if at all, than that of a hole in the perfect crystal, which we estimate at 0.55 eV. So that charge isn't counted. Whether a charge more positive than +1 is stable isn't known.", "At each structure's end our DFT code searched for a lower electronic state, with the net spin free. The atoms were held in that search, so it can miss a state that is lower only once they have moved. At a charge of +2 the state that counts is that search's, with opposed moments and no net spin, and lies 0.71 eV below the state with no net spin from which the search began, which is part of its gain on relaxing.", "With r²SCAN, VASP also relaxed the states that are stable or nearly so in a larger supercell, of 144 atoms whose images lie 12.4 Å apart, and corrected them likewise. That changed their energies by −0.07 eV at +1 and −0.08 eV at 0. DD-RSH-CAM wasn't run in that cell, and its energies at those charges are given the same changes. A still larger cell might move a level by up to as much again, either way. Any other charge takes the change of the nearest one that was repeated without a trapped carrier. Where its own hole is spread and not trapped, that state takes the change of the one without it.", "As the Fermi level rises through the gap, the defect's charge seems to go from +2 to +1, then 0, then −3. (+2/+1) isn't settled, and came out 0.15 eV above the valence-band top and 4.11 eV below the conduction-band bottom. (+1/0) isn't settled, and came out 0.81 eV above the valence-band top and 3.45 eV below the conduction-band bottom. (0/−3) lies 4.11 eV above the valence-band top and 0.15 eV below the conduction-band bottom. It takes more than one electron at once (negative U), and there the charge −1 lies 0.44 eV higher and −2 lies 1.02 eV higher.", "Counting from the valence-band top, the study from r²SCAN's energies, in HSE06's gap of 3.7 eV, has (+1/0) at 0.21 eV. That puts (+1/0) 3.50 eV below HSE06's conduction-band bottom. That study's energy at a charge of +1 isn't plain r²SCAN's, whose self-interaction tends to spread a carrier. The trapped hole's energy is taken from its orbital, as calculated in the same structure without that carrier. Not all of that study's levels are settled.", "At a charge of 0, it has 4 N at 2.32 to 2.44 Å, where Al had 4 N at 1.91 to 2.07 Å. At a charge of +1, with one unpaired electron and 70% of the atoms' spin on one N, it has 4 N at 2.30 to 2.49 Å, where Al had 4 N at 1.91 to 2.07 Å, and lies 0.3 Å off the site, and one Al atom has moved 0.9 Å away from the defect's site. At a charge of +2, it has 4 N at 2.29 to 2.50 Å, where Al had 4 N at 1.91 to 2.07 Å, and lies 0.3 Å off the site, and one Al atom has moved 0.9 Å away from the defect's site. At a charge of −3, with one unpaired electron and 41% of the atoms' spin on one Al and one Y, it has 4 N at 2.32 to 2.58 Å, where Al had 4 N at 1.91 to 2.07 Å, and 2 N atoms have moved 1.0 to 1.2 Å away from the defect's site.", "The defect's own relaxation in DD-RSH-CAM gained 1.02 eV at +2, 0.04 eV at +1, 0.03 eV at 0, 0.02 eV at −1, 0.03 eV at −2, 0.03 eV at −3 and 0.02 eV at −4.", "The following capture's numbers are only for information, and aren't settled, since its level isn't. At a charge of +1 the defect can capture an electron from the conduction-band bottom, which frees 3.45 eV. The atoms then move, by 6.8 amu^½ Å in mass-weighted distance, and give 1.37 eV to phonons, so the emission peaks at 2.08 eV. Of that relaxation, 0.20 eV is the correction for the cell's size, mostly for the ions' polarisation beyond it. The motion and its forces are only those within the cell. By the forces that set off that motion, the phonons' mean energy is 45 meV, and so the Huang–Rhys factor is 30. That makes the band 0.58 eV wide at half its height in the cold, and 0.70 eV at 300 K. The two states' parabolas cross 0.79 eV up, which is the classical barrier to capture without light. Any error in DD-RSH-CAM's gap passes into these energies.", "Where La has a partly filled d or f shell, its levels are less sure, since its starting structures and spins come from semilocal functionals, and a hybrid too can misplace such a shell. That near the valence-band top, and at so high a charge, (+2/+1) may not lie in the gap at all, given the error of the correction for the cell's size. That near the conduction-band bottom, and at so high a charge, (0/−3) may not lie in the gap at all, given the error of the correction for the cell's size.", "The search can miss holes that are trapped on separate anions, and the hybrid was given a further start for them only where its notes say so, on one choice of atoms. So a state with several holes may lie lower than any here, by some tenths of an eV or more, which would move or add levels on the valence band's side.", "This La has its usual valence at a charge of 0, so at −3 the last electrons may be trapped on the host's atoms beside it.", "This La has no valence electron left to give once the defect's charge is 0, so at +2 the further holes are on the host's atoms."]}, "run_times": ["HSE06 single point, with a search for lower states, in our DFT code, 2 runs (72 atoms): 79 to 175 s each on 8 vCPUs (AMD EPYC).", "HSE06 relaxation, with a search for lower states, in our DFT code, 10 runs (72 atoms): 117 to 1,231 s each on 8 vCPUs (AMD EPYC, Intel Xeon).", "HSE06 band edges of the host in our DFT code (8 atoms): 15 s on 16 vCPUs (AMD EPYC).", "HSE06 relaxation of the host's own cell in our DFT code (8 atoms): 34 s on 8 vCPUs (AMD EPYC).", "HSE06 band edges of the host in our DFT code (8 atoms): 35 s on 8 vCPUs (Intel Xeon).", "DD-RSH-CAM single point, with a search for lower states, in our DFT code, 2 runs (72 atoms): 110 to 261 s each on 8 vCPUs (AMD EPYC).", "DD-RSH-CAM relaxation, with a search for lower states, in our DFT code, 11 runs (72 atoms): 179 to 1,646 s each on 8 vCPUs (AMD EPYC, Intel Xeon).", "DD-RSH-CAM band edges of the host in our DFT code (8 atoms): 25 s on 16 vCPUs (AMD EPYC).", "DD-RSH-CAM relaxation of the host's own cell in our DFT code (8 atoms): 42 s on 8 vCPUs (AMD EPYC).", "DD-RSH-CAM band edges of the host in our DFT code (8 atoms): 39 s on 8 vCPUs (AMD EPYC).", "HSE06 single point of a reference in our DFT code, 2 runs (1 to 4 atoms): 12 to 67 s each on 8 vCPUs (AMD EPYC).", "r²SCAN single point, with a search for lower states, in our DFT code, 3 runs (72 atoms): 29 to 38 s each on 8 vCPUs (AMD EPYC).", "r²SCAN single point of a reference in our DFT code, 2 runs (1 to 4 atoms): 3 to 13 s each on 8 vCPUs (AMD EPYC, Intel Xeon)."]}